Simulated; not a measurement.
{"formula": "La3Ni2Ga4", "space_group": "C2/m", "property": "plasma frequency and Fermi velocity", "method": {"name": "r²SCAN", "program": "The DFT code and BoltzTraP2 26.3.1", "known_error": "In our tests on 28 metals, its plasma frequencies missed the measured ones by 13% in the median and were mostly too high, most of all in the magnets Fe and FeSn, at 1.7 and 2.6 times the measured."}, "notes": ["BoltzTraP2 interpolated the bands from 853 irreducible k-points. The sums over the Fermi surface are at 300 K, without spin–orbit coupling. The plasma frequency is Drude's, unscreened. All electrons are taken to have one mean free path λ, which isn't calculated. Correlations that make electrons heavier are left out."], "caution": "The crystal's structure or ground state is in some doubt; see the notes after the results.", "values": {"plasma_frequency_eV": 2.53, "rms_fermi_velocity_1e5_m_per_s": 2.86, "resistivity_times_mean_free_path_1e-16_ohm_m2": 24.5, "lowest_plasma_frequency_eV": 1.97, "highest_plasma_frequency_eV": 2.85, "resistivity_times_mean_free_path_along_best_axis_1e-16_ohm_m2": 20.7, "resistivity_times_mean_free_path_along_worst_axis_1e-16_ohm_m2": 32.8}, "structure": {"cell": {"a": 11.256, "b": 4.343, "c": 8.345, "beta": 106.06}, "sites": [["La", "2a", 0, 0, 0], ["La", "4i", 0.3908, 0, 0.3119], ["Ni", "4i", 0.3055, 0, 0.6386], ["Ga", "4i", 0.1204, 0, 0.4057], ["Ga", "4i", 0.2784, 0, 0.9194]], "relaxed_in": "r²SCAN", "starting_structure": "a calculated one from the Alexandria database"}, "ground_state": {"method": "r²SCAN", "program": "dft", "energy_above_hull_meV_per_atom": 86, "magnetic_order": "none"}, "notes_on_the_results": {"notes": ["The plasma frequency is 2.85 eV along b, 2.70 at 12° from a and 1.97 at 12° from the normal to the ab plane, with a root mean square of 2.53. On their own k-mesh, these sums have 0.66 states per eV and atom at the Fermi level.", "The resistivity times λ is 20.7 × 10⁻¹⁶ Ω m² along b, 22.9 at 11° from a and 32.8 at 11° from the normal to the ab plane, with a harmonic mean of 24.5.", "The remaining notes are on the crystal's structure and ground state.", "Started from a learned potential's guess instead, DFT relaxes the crystal into another form, with space group C2/m and 21.70 Å³ per atom, which is 7 meV per atom lower.", "Another structure of this formula, one from Alexandria in space group C2/m too but with its atoms arranged differently, lies 21 meV per atom below the crystal."]}, "run_times": {"this_property": ["r²SCAN single point with band energies, 5 runs (9 atoms, 240 k-points): from 6 s (bands at 128 k-points) to 41 s (bands at 853 k-points) on 16 vCPUs, summing to 2.2 min.", "BoltzTraP2, band interpolation and Boltzmann transport, 3 runs (9 atoms, 7 bands): from 4 s (128 irreducible k-points) to 6 s (853 irreducible k-points) on 4 vCPUs (AMD EPYC), summing to 14 s.", "Together these used 36 vCPU-minutes."]}}